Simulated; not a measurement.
{"material": "amorphous Zr₀.₉Ga₀.₁O₁.₉₅ on GaP", "family": "amorphous insulators on silicon, germanium and other cubic channels", "design": {"channel": "GaP", "host": "Zr", "guest": "Ga", "share": 0.1, "nitrogen": 0}, "what": "one cell of amorphous Zr₀.₉Ga₀.₁O₁.₉₅", "formula": "Ga4Zr31O68", "method": "Quenched from the melt with the learned potential PET-MAD, which also gave the vibrations, and relaxed with its cell in r²SCAN (our DFT code). The gap with vibrations is from one snapshot, so its difference from the gap at rest is noisy. A gap is at Γ. It passes over one filled level for every 20 anions, and up to as many empty ones that are spread over fewer than ten atoms. The optical permittivity is from r²SCAN in VASP.", "check_against_measurements": {"summary": "This method failed its check, against internal photoemission from one group on 12 channels and photoemission from seven groups on silicon. Between channels, a change in the insulator's conduction edge over the channel's valence edge was 0.68 eV off (root mean square), where 0.5 was allowed and predicting no change gives 0.70. A change of insulator was 0.69 eV off for electrons, against 0.64, and 0.87 for holes, against 0.92. Without silica, both were about twice as far off as predicting no change. Against internal photoemission, the conduction edges of insulators other than silica lay 0.5 eV too low on silicon, on average, and 0.5 eV too high on germanium. Barriers for holes were 0.7 eV too high on average, and Al₂O₃'s and HfO₂'s on silicon 0.9 to 2.3 eV too high. Nine of the alloy channels weren't compared, SiGe among them. The channel's gap, which the barrier for electrons subtracts, is unchecked, as are the density, the permittivity and the bonds.", "properties": {}}, "caveats": ["By our own rule, a cell is partly crystallised if its cations' strongest Bragg peak is over half a perfect crystal's. Glassy ones have 0.15 to 0.4 of it, and some lie between.", "The hybrid's gaps of these glasses can miss those of real films by about 2 eV either way. Silica's is 9.9 eV against a measured 8.9 (Afanas'ev and Stesmans, 2000)."], "quench_ps": 14.1, "partly_crystallised": false, "density_g_cm3": 5.293, "optical_permittivity_zz": 4.424, "gap_ev": {"r2scan": 4.223, "hse06": 5.32, "dielectric_dependent_pbe0": 5.858, "dielectric_dependent_pbe0_with_vibrations": 5.529}, "cations": {"Ga": {"anions_around": 4.75, "median_bond_angstrom": 1.885}, "Zr": {"anions_around": 6.645, "median_bond_angstrom": 2.123}}, "largest_force_left_ev_angstrom": 0.038, "structure_from_learned_potential": {"lattice_angstrom": [[10.983, 0.0, 0.0], [0.0, 10.983, 0.0], [0.0, 0.0, 10.983]], "sites_fractional": [["O", 0.2898, 0.473, 0.6451], ["Zr", 0.643, 0.575, 0.6123], ["Zr", 0.8083, 0.0676, 0.5131], ["Zr", 0.1263, 0.5765, 0.3137], ["O", 0.2938, 0.5327, 0.8944], ["O", 0.0535, 0.4091, 0.255], ["O", 0.4477, 0.0909, 0.2138], ["Zr", 0.6226, 0.041, 0.2591], ["Zr", 0.6192, 0.0415, 0.9511], ["Zr", 0.0894, 0.3614, 0.076], ["O", 0.2333, 0.5022, 0.1421], ["O", 0.1777, 0.2583, 0.6525], ["Zr", 0.331, 0.6371, 0.5531], ["Zr", 0.9935, 0.9782, 0.2245], ["O", 0.3969, 0.8155, 0.1274], ["O", 0.7777, 0.9569, 0.8739], ["O", 0.7785, 0.4152, 0.2014], ["O", 0.515, 0.8807, 0.3178], ["Zr", 0.4485, 0.465, 0.8115], ["O", 0.9158, 0.2951, 0.0337], ["Zr", 0.5921, 0.8346, 0.4861], ["Ga", 0.6585, 0.6132, 0.9219], ["O", 0.7449, 0.7296, 0.5405], ["O", 0.915, 0.3816, 0.4461], ["O", 0.4876, 0.6779, 0.9416], ["O", 0.2688, 0.7899, 0.9205], ["O", 0.5428, 0.3722, 0.1426], ["Zr", 0.8487, 0.8501, 0.0208], ["O", 0.3348, 0.0296, 0.4039], ["Zr", 0.3139, 0.6558, 0.0555], ["O", 0.0447, 0.8753, 0.0585], ["O", 0.4251, 0.1966, 0.5801], ["Zr", 0.0125, 0.2498, 0.358], ["O", 0.8726, 0.8358, 0.2051], ["O", 0.5456, 0.4152, 0.649], ["O", 0.9093, 0.7493, 0.8813], ["O", 0.9265, 0.9722, 0.636], ["Zr", 0.3953, 0.4379, 0.2408], ["O", 0.1657, 0.9783, 0.5796], ["O", 0.2534, 0.7497, 0.6771], ["O", 0.3538, 0.3135, 0.8127], ["O", 0.9996, 0.8582, 0.4059], ["Zr", 0.0945, 0.8001, 0.5618], ["O", 0.1767, 0.969, 0.2458], ["O", 0.2031, 0.715, 0.2177], ["O", 0.6833, 0.4575, 0.459], ["Ga", 0.4823, 0.2215, 0.109], ["O", 0.4485, 0.3384, 0.3942], ["O", 0.7336, 0.9318, 0.3872], ["Ga", 0.3103, 0.1699, 0.8984], ["O", 0.648, 0.9265, 0.1012], ["O", 0.9767, 0.179, 0.5369], ["Zr", 0.4144, 0.7882, 0.8019], ["O", 0.4687, 0.6299, 0.7082], ["O", 0.6948, 0.9476, 0.6136], ["O", 0.1278, 0.6341, 0.4891], ["O", 0.7973, 0.4859, 0.6878], ["O", 0.1639, 0.2699, 0.9322], ["O", 0.8992, 0.0995, 0.3367], ["Zr", 0.5911, 0.2949, 0.5088], ["O", 0.6758, 0.7045, 0.3059], ["O", 0.6544, 0.1637, 0.1224], ["O", 0.3168, 0.2868, 0.1557], ["O", 0.1949, 0.2401, 0.3985], ["O", 0.2854, 0.4982, 0.3945], ["Zr", 0.2641, 0.1343, 0.2516], ["Zr", 0.7222, 0.3588, 0.0454], ["Zr", 0.1763, 0.4087, 0.8012], ["Zr", 0.318, 0.86, 0.2903], ["O", 0.5121, 0.9286, 0.8586], ["O", 0.7143, 0.7114, 0.046], ["Zr", 0.8421, 0.7602, 0.3679], ["Zr", 0.1692, 0.9428, 0.95], ["O", 0.2569, 0.0692, 0.0371], ["Zr", 0.8148, 0.8382, 0.715], ["O", 0.9521, 0.2308, 0.768], ["Zr", 0.0751, 0.1015, 0.6882], ["O", 0.2916, 0.7845, 0.4463], ["O", 0.0557, 0.4879, 0.936], ["Zr", 0.2997, 0.3288, 0.5276], ["O", 0.885, 0.0361, 0.0782], ["O", 0.0282, 0.4643, 0.703], ["Zr", 0.3459, 0.0254, 0.5848], ["O", 0.472, 0.1606, 0.9542], ["O", 0.5127, 0.6626, 0.4928], ["O", 0.8046, 0.506, 0.9424], ["O", 0.9592, 0.7279, 0.662], ["O", 0.9269, 0.6026, 0.3329], ["O", 0.7238, 0.2009, 0.9081], ["Zr", 0.8971, 0.3421, 0.629], ["O", 0.7467, 0.2271, 0.5996], ["O", 0.4552, 0.5993, 0.1748], ["O", 0.7, 0.6844, 0.7706], ["Zr", 0.8955, 0.1469, 0.9276], ["Zr", 0.5745, 0.7517, 0.1631], ["Ga", 0.8122, 0.4758, 0.3475], ["O", 0.5893, 0.453, 0.9236], ["O", 0.2636, 0.0523, 0.7792], ["O", 0.0811, 0.1777, 0.1939], ["O", 0.6472, 0.1486, 0.4069], ["O", 0.4587, 0.8867, 0.6146], ["O", 0.0327, 0.0268, 0.8566], ["Zr", 0.9198, 0.5713, 0.8183]]}, "structure_after_r2scan": {"lattice_angstrom": [[10.94, -0.192, -0.152], [-0.192, 11.036, 0.083], [-0.152, 0.083, 10.906]], "sites_fractional": [["O", 0.2855, 0.4758, 0.6507], ["Zr", 0.6427, 0.5738, 0.6107], ["Zr", 0.8046, 0.0691, 0.5128], ["Zr", 0.1264, 0.5751, 0.3144], ["O", 0.2968, 0.5273, 0.8981], ["O", 0.0522, 0.4078, 0.2579], ["O", 0.4481, 0.0955, 0.2171], ["Zr", 0.6255, 0.042, 0.2564], ["Zr", 0.6199, 0.045, 0.9454], ["Zr", 0.1026, 0.3572, 0.0824], ["O", 0.2312, 0.4998, 0.1453], ["O", 0.1759, 0.2605, 0.6511], ["Zr", 0.3318, 0.6365, 0.5517], ["Zr", 0.9945, 0.9817, 0.2274], ["O", 0.3927, 0.8167, 0.1217], ["O", 0.7723, 0.9503, 0.8699], ["O", 0.7786, 0.4114, 0.2031], ["O", 0.5154, 0.8818, 0.3132], ["Zr", 0.4447, 0.4658, 0.811], ["O", 0.9204, 0.2981, 0.0383], ["Zr", 0.5891, 0.8348, 0.4852], ["Ga", 0.6644, 0.6129, 0.9223], ["O", 0.7442, 0.7317, 0.5395], ["O", 0.9151, 0.3798, 0.4469], ["O", 0.4906, 0.6832, 0.9479], ["O", 0.2633, 0.7854, 0.9166], ["O", 0.5386, 0.3753, 0.1412], ["Zr", 0.8523, 0.853, 0.0164], ["O", 0.3441, 0.0281, 0.4097], ["Zr", 0.3091, 0.654, 0.0539], ["O", 0.0456, 0.8778, 0.0642], ["O", 0.4294, 0.1924, 0.5878], ["Zr", 0.0136, 0.25, 0.3617], ["O", 0.8657, 0.8429, 0.2042], ["O", 0.5297, 0.4175, 0.638], ["O", 0.9132, 0.7508, 0.8807], ["O", 0.9251, 0.9736, 0.6339], ["Zr", 0.397, 0.4369, 0.2421], ["O", 0.1647, 0.9771, 0.5779], ["O", 0.2553, 0.7503, 0.6741], ["O", 0.3501, 0.3121, 0.8107], ["O", 0.9996, 0.8577, 0.4038], ["Zr", 0.0972, 0.796, 0.5594], ["O", 0.1788, 0.9724, 0.2528], ["O", 0.2004, 0.7123, 0.2125], ["O", 0.6839, 0.4552, 0.4598], ["Ga", 0.4819, 0.2228, 0.1086], ["O", 0.4442, 0.3276, 0.3915], ["O", 0.7328, 0.9327, 0.3866], ["Ga", 0.3082, 0.1685, 0.8992], ["O", 0.6409, 0.9319, 0.097], ["O", 0.9721, 0.181, 0.5389], ["Zr", 0.4133, 0.7865, 0.8022], ["O", 0.4681, 0.6314, 0.7096], ["O", 0.6932, 0.9459, 0.613], ["O", 0.129, 0.6313, 0.4894], ["O", 0.7962, 0.4843, 0.6912], ["O", 0.1609, 0.2644, 0.934], ["O", 0.8971, 0.1001, 0.335], ["Zr", 0.5897, 0.2891, 0.5104], ["O", 0.6709, 0.704, 0.2999], ["O", 0.6558, 0.1697, 0.12], ["O", 0.3101, 0.2875, 0.1549], ["O", 0.1977, 0.2393, 0.4074], ["O", 0.2895, 0.4985, 0.3991], ["Zr", 0.2686, 0.1379, 0.2653], ["Zr", 0.7277, 0.3567, 0.0445], ["Zr", 0.1701, 0.4039, 0.8003], ["Zr", 0.3189, 0.8615, 0.2845], ["O", 0.5037, 0.9365, 0.8523], ["O", 0.716, 0.7159, 0.0444], ["Zr", 0.8371, 0.76, 0.3646], ["Zr", 0.1683, 0.9386, 0.9486], ["O", 0.257, 0.0647, 0.0363], ["Zr", 0.817, 0.8373, 0.7138], ["O", 0.9624, 0.2356, 0.7677], ["Zr", 0.0749, 0.0981, 0.6864], ["O", 0.2943, 0.7817, 0.4397], ["O", 0.0599, 0.4837, 0.9352], ["Zr", 0.3077, 0.3306, 0.5395], ["O", 0.8876, 0.0376, 0.0746], ["O", 0.0273, 0.4696, 0.6997], ["Zr", 0.3485, 0.0209, 0.5906], ["O", 0.4723, 0.1613, 0.9537], ["O", 0.5134, 0.6601, 0.4908], ["O", 0.8097, 0.5108, 0.9467], ["O", 0.962, 0.7289, 0.6624], ["O", 0.9247, 0.6052, 0.3335], ["O", 0.7324, 0.1998, 0.9034], ["Zr", 0.895, 0.3441, 0.6301], ["O", 0.7432, 0.2249, 0.6052], ["O", 0.4508, 0.6018, 0.1778], ["O", 0.6999, 0.682, 0.768], ["Zr", 0.9055, 0.154, 0.9289], ["Zr", 0.5709, 0.7545, 0.1531], ["Ga", 0.8126, 0.4745, 0.3492], ["O", 0.5919, 0.454, 0.9203], ["O", 0.2594, 0.0526, 0.7785], ["O", 0.0846, 0.1773, 0.2001], ["O", 0.6475, 0.1498, 0.4052], ["O", 0.4581, 0.8808, 0.6129], ["O", 0.0301, 0.0259, 0.8567], ["Zr", 0.9256, 0.5727, 0.8202]]}, "run_times": ["r²SCAN and HSE06 on the channel's crystal in our DFT code (8 atoms): 15 s on 16 vCPUs (AMD EPYC).", "melt, quench and vibrations of the glass with PET-MAD, 6 runs (103 atoms): 2,707 to 3,228 s each on 4 vCPUs (AMD EPYC).", "r²SCAN relaxation of the glass in our DFT code, 6 runs (103 atoms): 132 to 308 s each on 16 vCPUs (AMD EPYC).", "levels of the glass in our DFT code, once with HSE06 and twice with dielectric-dependent PBE0, 6 runs (103 atoms): 269 to 403 s each on 16 vCPUs (AMD EPYC, Intel Xeon).", "melt and quench of the insulator on the channel with PET-MAD, 10 runs (218 atoms): 753 to 1,411 s each on 16 vCPUs (AMD EPYC, Intel Xeon).", "r²SCAN relaxation of the stack in our DFT code, 10 runs (218 atoms): 116 to 218 s each on 16 vCPUs (AMD EPYC)."]}